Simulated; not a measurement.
{"formula": "Hf2FePdBi2", "space_group": "I-42d", "property": "orbital make-up of the electronic states", "method": {"name": "r²SCAN, with Löwdin's projections of the states", "program": "our DFT code", "known_error": "In our tests on 61 crystals, our DFT code and VASP agreed within 0.05 eV on a centre and 1 point on a share nine times in ten, but another choice of orbitals often changes a share by 10 to 60% of itself, and typically moves a centre by 0.1 eV, or by 0.3 for an early metal's d and 0.7 for a metal's p."}, "notes": ["Our DFT code projects the states on free atoms' orbitals, made orthogonal by Löwdin's method, and our own script averages over energy, so counts and shares are approximate.", "A shell's centre is the mean energy of the middle 80% of its filled states, over all its element's atoms, and its marks are the means around their 10% and 90% points. Its count includes its share of the bonds, so a formally empty shell has one too.", "Energies are from the valence-band top, and states are counted down to −12 eV, or −17 for Hf 5d, Bi 6s and Bi 6p. A shell may have gaps between its marks, so its centre is a mean and needn't be a level. Weight in a distant band can pull a mark far out, and the centre too.", "The shares of the highest filled and the lowest empty state are means over any states that are degenerate with them. Those within 0.3 eV can differ, since a flatter band nearby can outweigh that state.", "The rest of the states lies in shells that aren't named, such as most elements' outer s, or in no orbital, as between the atoms. At the lowest empty state it is so large that the named shells are a poor description. Most metals' empty p shells aren't projected on, so their neighbours' counts and shares take in part of that weight.", "These states are calculated without spin–orbit coupling, which would split Bi 6p and Hf 5d.", "The remaining notes are on the crystal's structure and ground state.", "r²SCAN puts the magnetic metals Cr, Fe and Co too low in energy beside many of their compounds, so one that has been made can seem unstable, most of all where that element is among its competing phases."], "caution": "The crystal's structure or ground state is in some doubt; see the notes after the results.", "values": {"filled_shells": {"Hf 5d": {"electrons_per_atom": 3.0, "centre_eV": -2.18, "lower_mark_eV": -6.5, "upper_mark_eV": -0.4}, "Fe 3d": {"electrons_per_atom": 7.2, "centre_eV": -0.99, "lower_mark_eV": -2.5, "upper_mark_eV": -0.3}, "Pd 4d": {"electrons_per_atom": 9.2, "centre_eV": -4.21, "lower_mark_eV": -5.2, "upper_mark_eV": -2.6}, "Bi 6s": {"electrons_per_atom": 1.6, "centre_eV": -11.75, "lower_mark_eV": -12.3, "upper_mark_eV": -8.7}, "Bi 6p": {"electrons_per_atom": 3.6, "centre_eV": -3.58, "lower_mark_eV": -5.6, "upper_mark_eV": -1.4}}, "shares_within_0.3_eV_of_the_valence_band_top_percent": {"Fe 3d": 58, "Hf 5d": 25, "Bi 6p": 9, "Pd 4d": 1, "the rest": 7}, "shares_within_0.3_eV_of_the_conduction_band_bottom_percent": {"Hf 5d": 37, "Fe 3d": 24, "Bi 6s": 10, "Bi 6p": 8, "Pd 4d": 7, "the rest": 14}, "shares_of_the_highest_filled_state_percent": {"Hf 5d": 60, "Fe 3d": 23, "Bi 6p": 11, "the rest": 6}, "shares_of_the_lowest_empty_state_percent": {"Bi 6s": 49, "Bi 6p": 1, "the rest": 50}}, "structure": {"cell": {"a": 6.327, "c": 12.523}, "sites": [["Hf", "8d", 0.2377, 0.25, 0.125], ["Fe", "4a", 0, 0, 0], ["Pd", "4b", 0, 0, 0.5], ["Bi", "8d", 0.7638, 0.25, 0.125]], "relaxed_in": "r²SCAN", "starting_structure": "a calculated one from the Open Quantum Materials Database"}, "ground_state": {"method": "r²SCAN", "program": "our DFT code", "energy_above_hull_meV_per_atom": 69, "magnetic_order": "none"}, "notes_on_the_results": {"notes": ["The remaining notes are on the crystal's structure and ground state.", "Spin–orbit coupling narrows the gap in r²SCAN little, if at all. In our tests on such compounds of Pb, Bi or Po, that gap was typically 20 to 30% narrower than HSE06's, which may itself be too wide."]}, "run_times": {"this_property": ["Our DFT code, r²SCAN single point with density of states (12 atoms, 5×5×5 k-mesh, 10×10×10 k-mesh for the density of states): 45 s on 16 vCPUs (AMD EPYC)."]}}